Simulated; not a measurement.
{"formula": "Ti2MoAl", "space_group": "P4/mmm", "property": "relaxed structure and formation energy", "method": {"name": "r²SCAN", "program": "dft", "known_error": "On alloys and other crystals with few anions or none in our tests, it missed measured formation enthalpies by 0.05 eV per atom and volumes by 1.5% on average. Its competing phases and elements may have used one too. Put on one zero, their energies agreed within 0.13 meV per atom in nine of ten, but about one magnetic run in fifty ended in another state."}, "notes": ["A learned potential took the relaxation's first steps, and DFT finished it. No distortion of lower symmetry was looked for, except any that an order of spins or orbitals brings, so the crystal may be unstable against one.", "The hull is built from a list of measured and predicted phases of these elements, in the same method. Most of those were relaxed by a learned potential and then loosely by DFT, which in a few left the potential's cell as it was.", "In our tests the cohesive energies of 22 transition metals missed by 0.4 eV per atom on average, and a compound carries its elements' errors in proportion.", "The states at the Fermi level are averaged over about 0.1 eV.", "The formation energy is relative to ω-Ti (lower in r²SCAN than its usual form), bcc Mo and fcc Al."], "values": {"formation_energy_eV_per_atom": -0.36, "energy_above_hull_meV_per_atom": 0, "cohesive_energy_eV_per_atom": 5.01, "band_gap_eV": 0.0, "states_at_fermi_level_per_eV_per_atom": 0.58, "unenhanced_sommerfeld_coefficient_mJ_per_K2_per_mol_of_atoms": 1.37, "density_g_per_cm3": 5.66, "volume_Å3_per_atom": 16.05, "magnetic_order": "none", "dimensions_of_bonding": 3, "is_polar": false, "nearest_neighbours_Å": {"Ti–Mo": 2.7, "Ti–Al": 2.81}, "neighbours": {"Ti": "4 Mo at 2.70 Å, 4 Al at 2.81 Å and 6 Ti (1 at 2.85, 1 at 3.23 and 4 at 3.25 Å)", "Mo": "8 Ti at 2.70 Å, 2 Al at 3.04 Å and 4 Mo at 3.25 Å", "Al": "8 Ti at 2.81 Å, 2 Mo at 3.04 Å and 4 Al at 3.25 Å"}, "lowest_mixture_of_other_formulas": [{"formula": "Ti3MoAl2", "space_group": "P-3m1", "share_of_atoms": 0.75, "formation_energy_eV_per_atom": -0.417, "structure_is_from": "our own calculations"}, {"formula": "Ti3Mo2", "space_group": "R-3m", "share_of_atoms": 0.156, "formation_energy_eV_per_atom": -0.101, "structure_is_by_analogy": true}, {"formula": "TiMo2", "space_group": "I4/mmm", "share_of_atoms": 0.094, "formation_energy_eV_per_atom": -0.147, "structure_is_from": "OQMD"}], "energy_above_that_mixture_meV_per_atom": -17}, "structure": {"cell": {"a": 3.247, "c": 6.087}, "sites": [["Ti", "2g", 0, 0, 0.2345], ["Mo", "1c", 0.5, 0.5, 0], ["Al", "1d", 0.5, 0.5, 0.5]], "relaxed_in": "r²SCAN", "before_relaxation": {"source": "a calculated one from the Open Quantum Materials Database", "space_group": "P4/mmm", "cell": {"a": 3.252, "c": 6.091}, "sites": [["Ti", "2g", 0, 0, 0.2341], ["Mo", "1c", 0.5, 0.5, 0], ["Al", "1d", 0.5, 0.5, 0.5]]}}, "notes_on_the_results": {"notes": ["Another structure of this formula, one from the Materials Project in space group Fm-3m, lies 7 meV per atom above the crystal.", "The relaxed crystal is itself among the listed phases, one from OQMD.", "No lower state came from starting with parallel or opposed spins."]}, "run_times": {"relaxation_and_ground_state": ["The learned potential PET-MAD, first guess at the structure, which DFT may not use (4 atoms): 9 s on 4 vCPUs (Intel Xeon).", "r²SCAN single point, 11 runs: from 5 s (4 atoms, 128 k-points, spin-polarised) to 15 s (8 atoms, 256 k-points, spin-polarised, light settings) on 4 vCPUs (AMD EPYC), summing to 1.7 min.", "r²SCAN relaxation (4 atoms, 576 k-points, 5 steps): 8 s on 4 vCPUs (AMD EPYC).", "r²SCAN relaxation (4 atoms, 3,200 k-points, 6 steps): 10 s on 16 vCPUs (AMD EPYC).", "r²SCAN single point with band energies (4 atoms, 648 k-points, bands at 306 k-points): 11 s on 4 vCPUs (AMD EPYC).", "Together these used 11 vCPU-minutes."]}}